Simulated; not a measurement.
{"material": "A free film of tetragonal (P4₂/nmc) Hf0.5Zr0.5O2 with (101) faces, 5 layers of cations thick, at its crystal's own lattice, with 1 × (HF taken up) on each face of the cell", "series": ["A free film of tetragonal (P4₂/nmc) Hf0.5Zr0.5O2 with (101) faces, 5 layers of cations thick, at its crystal's own lattice, with both faces ended alike. What changes is the ending.", "A free film of a compound in the phase tetragonal (P4₂/nmc) with (101) faces, 5 layers of cations thick, at its crystal's own lattice, with 1 × (HF taken up) on each face of the cell. What changes is the compound.", "A free film of Hf0.5Zr0.5O2 with faces that come from the fluorite cube's {111}, 5 layers of cations thick, at its crystal's own lattice, with 1 × (HF taken up) on each face of the cell. What changes is the phase and its face.", "A free film of tetragonal (P4₂/nmc) Hf0.5Zr0.5O2 with (101) faces, 5 layers of cations thick, at its crystal's own lattice, with n × (HF taken up) on each face of the cell. What changes is the number n."], "method": "Plane-wave PAW DFT in VASP 6.6.1, with static nuclei and a 600 eV cutoff, on a neutral periodic film of Hf10Zr10O40F2H2 with 14 Å of vacuum and a dipole correction. It was cut from the crystal's r²SCAN+rVV10 structure (indexed on a cell of 3.580, 3.580 and 5.181 Å at 90.0°, 90.0° and 90.0°), with a face of 7.159 × 7.243 Å at 60.4°. Hf and Zr fill alternate planes, which cross the film. Energies are on a 1×2 k-mesh that is shifted off Γ. Levels are on a 2×2 one with Γ, which can miss a band's edge, and so are HSE06's energies, as differences from r²SCAN+rVV10's. One-shot HSE06 is HSE06's energy and levels on r²SCAN+rVV10's orbitals, without self-consistency. There is no vibrational energy, substrate or electrode. The learned potential PET-MAD, with an electrostatic term of ours, relaxed 846 arrangements of a face on 1 cut of the crystal, with the inside held, and then 37 whole films. It also relaxed 2 starts made from the forms that like films take at another thickness or strain, in a smaller cell or in a like compound, or from its own with Hf and Zr exchanged. With steps from PET-MAD, r²SCAN+rVV10 relaxed 1 structure. No larger cell was searched, and no other phase unless this film or a like one fell into it. Every atom was free, with no symmetry. The other functionals' values are single points on that structure and on its crystal's. By our own marks, a film keeps its phase if at most a twentieth of its middle layers' bonds break, as few are new, and as vectors they lie within 0.3 Å of the crystal's on average, and keep 40% of the differences between their lengths. A bond that moves by over 1.2 Å counts as broken.", "known_errors": ["We have no measured energy for this sort of ending.", "The crystals' ionisation energies in HSE06, one-shot or self-consistent, against 9 from photoemission on oxides and GaN: 7% off on average (our mark is 10%), and 3 are too large in size; the changes between them are 71% off (mark 50%), and 24 of 27 go the right way. This missed our marks.", "A search with twice the effort, from another seed, found a lower form, by over 0.02 J/m², in 3 of 34 films with an ending or moved ions that keep their phase. The largest gain was 0.09 J/m², or 8% of their mean surface energy.", "The records give the forms so found, but a film with no such start may have missed as much.", "With hydrogen on the faces, the levels depend on which of several nearly tied arrangements is lowest. In 33 of our first 94 watered films with several forms, those within 0.1 eV of each other differed by over 0.5 eV in the vacuum's step, and by up to 1.9 eV, or 30% of an ionisation energy.", "In PBEsol, Quantum ESPRESSO's energies for each area differ from VASP's by 1.1% on average, in 82 of our bare films.", "On average over the 306 of our bare Hf0.5Zr0.5O2 films that had both, one-shot HSE06 differs from self-consistent HSE06 by 0.2% in the energy for each area, +0.05 eV (+0.6%) in the ionisation energy and +0.13 eV (+2.4%) in the gap."], "doubts": ["Some of these results are doubtful; see the notes after them."], "thickness_at_the_crystal's_density_nm": 1.47, "r²SCAN+rVV10_phase": "Of the 64 bonds that its middle has as cut, it has broken 0, and it has made 0 new. As vectors they lie 0.05 Å from the crystal's, and have 96% of the differences between their lengths. The coordination there is 6.8. So it keeps its phase.", "energies": {"about": "The film's energy over that of its crystal and the gases, for the area of its two faces, so it's their mean. The cell takes up 2 HF, as free molecules at 0 K.", "surface_energy_J_per_m2": {"r²SCAN+rVV10": 0.648, "r²SCAN": 0.443, "PBEsol": 0.428, "LDA": 0.542, "one-shot HSE06": 0.384, "spread_as_percent_of_the_main_value": 41}, "the_compound's_usual_phase": "monoclinic (P2₁/c)", "the_film's_energy_over_that_phase's_crystal_and_the_gases_meV_per_cation": {"r²SCAN+rVV10": 277.1, "r²SCAN": 238.8, "PBEsol": 227.1, "LDA": 237.1, "one-shot HSE06": 234.0}, "its_own_crystal's_part_of_that_meV_per_cation": {"r²SCAN+rVV10": 94.9, "r²SCAN": 114.1, "PBEsol": 106.6, "LDA": 84.7, "one-shot HSE06": 125.9}, "coverage": "2.22 × (HF taken up) per nm²", "energy_of_the_change_from_the_bare_film_eV": {"for": "each (HF taken up)", "r²SCAN+rVV10": -2.419, "r²SCAN": -2.344, "PBEsol": -2.22, "LDA": -2.539, "one-shot HSE06": -2.239, "methods_agree_on_the_sign": "yes"}}, "r²SCAN+rVV10_stress": {"about": "The film's stress beyond its crystal's, as the mean of its two faces. It's positive where a face would shrink, and x is along the cell's first axis.", "surface_stress_N_per_m": {"xx": 2.02, "yy": 3.32, "xy": 0.2}}, "levels_eV": {"the_top's_vacuum_over_the_bottom's": {"r²SCAN+rVV10": 0.08, "r²SCAN": 0.08, "PBEsol": 0.08, "LDA": 0.08}, "about_the_edges": "Against the vacuum beside each face. The film's own edges are its last filled and first empty levels, wherever in the film they lie. The crystal's edges are those of the bulk, placed by the mean potential at the middle layers' cations, so they leave out surface states and confinement.", "the_film's_own_edges": {"r²SCAN+rVV10": {"top": {"ionisation_energy": 7.67, "electron_affinity": 2.96}, "bottom": {"ionisation_energy": 7.59, "electron_affinity": 2.88}, "gap": 4.71}, "one-shot HSE06": {"top": {"ionisation_energy": 8.43, "electron_affinity": 2.46}, "bottom": {"ionisation_energy": 8.35, "electron_affinity": 2.38}, "gap": 5.97}}, "the_crystal's_edges": {"r²SCAN+rVV10": {"top": {"ionisation_energy": 7.89, "electron_affinity": 3.07}, "bottom": {"ionisation_energy": 7.82, "electron_affinity": 2.99}, "gap": 4.82}, "one-shot HSE06": {"top": {"ionisation_energy": 8.59, "electron_affinity": 2.56}, "bottom": {"ionisation_energy": 8.52, "electron_affinity": 2.49}, "gap": 6.03}}, "change_in_the_crystal's_ionisation_energy_from_the_bare_film_as_the_faces'_mean": {"r²SCAN+rVV10": 0.21, "one-shot HSE06": 0.22, "methods_agree_on_the_sign": "yes"}}, "r²SCAN+rVV10_structure": {"about": "Coordinations are Hoppe's effective ones, with their weighted bond lengths. An anion's charge is Bader's, with its hydrogens'. A face's anions are those down to 1.2 Å under its outer layer of cations.", "space_group_within_0.05_A": "P1", "its_cut_leaves_two_like_faces": true, "the_crystal": {"coordination": 6.7, "bond_A": 2.15, "bader_charge_e": 2.68, "anions": ["8 O on 4 cations at 2.22 Å, -1.34 e"]}, "layers_of_cations_from_the_top": {"coordination": [5.9, 6.8, 6.8, 6.8, 5.9], "bond_A": [2.121, 2.151, 2.153, 2.152, 2.12], "bader_charge_e": [2.67, 2.68, 2.68, 2.68, 2.68]}, "spacings_between_them_A": [2.917, 2.947, 2.944, 2.927], "their_changes_from_the_crystal's_percent": [-1.0, 0.1, 0.0, -0.6], "each_face's_anions_and_any_foreign_ones_inside": {"top": ["1 F on 1 cation at 1.95 Å, -0.73 e", "4 O on 3 cations at 2.16 Å, -1.33 e", "3 O on 4 cations at 2.21 Å, -1.33 e", "1 OH on 2 cations at 2.22 Å, -0.69 e"], "bottom": ["1 F on 1 cation at 1.95 Å, -0.72 e", "6 O on 3 cations at 2.15 Å, -1.33 e", "1 O on 4 cations at 2.18 Å, -1.33 e", "1 OH on 2 cations at 2.25 Å, -0.70 e"]}, "cell_A": [[7.159, 0.0, 0.0], [3.58, 6.297, 0.0], [0.0, 0.0, 29.8]], "fractional_positions": {"F": "0.7334 0.4420 0.7647; 0.1058 0.2203 0.2353", "H": "0.4494 0.5949 0.7604; 0.9812 0.0385 0.2390", "O": "0.3392 0.6523 0.7373; 0.9516 0.6140 0.7214; 0.4677 0.0696 0.7209; 0.9595 0.0685 0.7173; 0.5931 0.3206 0.6780; 0.1180 0.2704 0.6776; 0.6105 0.7132 0.6727; 0.1488 0.7320 0.6654; 0.7550 0.9510 0.6327; 0.2812 0.9511 0.6269; 0.3003 0.3898 0.6211; 0.8100 0.3935 0.6190; 0.4454 0.6095 0.5808; 0.9382 0.6236 0.5795; 0.9663 0.0495 0.5715; 0.4802 0.0480 0.5702; 0.6117 0.2773 0.5308; 0.1095 0.2754 0.5308; 0.1457 0.7120 0.5211; 0.6400 0.7149 0.5211; 0.7819 0.9380 0.4822; 0.2752 0.9439 0.4811; 0.3112 0.3729 0.4721; 0.8150 0.3715 0.4716; 0.4588 0.6004 0.4320; 0.9405 0.5990 0.4314; 0.4847 0.0325 0.4231; 0.9737 0.0445 0.4224; 0.1243 0.2598 0.3845; 0.6091 0.2677 0.3811; 0.1588 0.6942 0.3764; 0.6396 0.7014 0.3702; 0.8143 0.9233 0.3366; 0.2496 0.9343 0.3306; 0.8344 0.3371 0.3251; 0.3075 0.3809 0.3242; 0.9474 0.5889 0.2852; 0.4604 0.5828 0.2823; 0.4954 0.0296 0.2817; 0.9362 0.9964 0.2658", "Hf": "0.8103 0.4121 0.7012; 0.2761 0.4391 0.6944; 0.6224 0.7499 0.6026; 0.1284 0.7496 0.5977; 0.4628 0.0723 0.5017; 0.9594 0.0786 0.5014; 0.2984 0.3972 0.4040; 0.8006 0.3990 0.4012; 0.1372 0.7194 0.3073; 0.6323 0.7248 0.3029", "Zr": "0.7850 0.9216 0.7005; 0.2827 0.9312 0.6964; 0.6254 0.2529 0.6014; 0.1253 0.2497 0.5993; 0.9584 0.5770 0.5018; 0.4653 0.5735 0.5006; 0.8011 0.8984 0.4041; 0.2937 0.9037 0.4010; 0.6351 0.2174 0.3076; 0.1444 0.2355 0.2996"}}, "notes_on_the_results": {"doubts": ["The bare film that its change counts from is only metastable, 0.03 J/m² over one that has left the phase, in r²SCAN+rVV10."]}, "run_times": ["a crystal's r²SCAN+rVV10 relaxation in VASP, with steps from PET-MAD, 2 runs (12 atoms): 246 to 255 s each on 16 vCPUs (AMD EPYC).", "a search of the faces with the learned potential PET-MAD, 5 runs (60 to 64 atoms): 301 to 749 s each on 16 vCPUs (AMD EPYC, Intel Xeon).", "a film's r²SCAN+rVV10 relaxation in VASP, with steps from PET-MAD, 7 runs (60 to 64 atoms): 713 to 2,108 s each on 16 vCPUs (AMD EPYC, Intel Xeon).", "relaxations with the learned potential PET-MAD, 3 runs (60 to 64 atoms): 75 to 79 s each on 8 vCPUs (AMD EPYC, Intel Xeon).", "a film's single points in VASP, in r²SCAN+rVV10, r²SCAN, PBEsol and the LDA, with Bader's charges by critic2, 2 runs (60 to 64 atoms): 989 to 1,105 s each on 16 vCPUs (AMD EPYC).", "a film's one-shot HSE06 single point in VASP, after one in r²SCAN+rVV10, 2 runs (60 to 64 atoms): 1,426 to 1,519 s each on 16 vCPUs (AMD EPYC, Intel Xeon).", "a crystal's single points in VASP, in r²SCAN+rVV10, r²SCAN, PBEsol and the LDA, with Bader's charges by critic2 (12 atoms): 261 s on 8 vCPUs (AMD EPYC).", "a crystal's one-shot HSE06 single point in VASP, after one in r²SCAN+rVV10, 3 runs (12 atoms): 203 to 313 s each on 8 vCPUs (AMD EPYC).", "a crystal's single points in VASP, in r²SCAN+rVV10, r²SCAN, PBEsol and the LDA, with Bader's charges by critic2, 2 runs (12 atoms): 192 to 322 s each on 16 vCPUs (AMD EPYC).", "a molecule's r²SCAN+rVV10 relaxation in VASP, and its single points in the other functionals (2 atoms): 496 s on 16 vCPUs (AMD EPYC)."]}